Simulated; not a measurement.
{"formula": "La3Ta2N5S2", "space_group": "I4/mmm", "property": "spin–orbit splittings at the band edges", "method": {"name": "r²SCAN with spin–orbit coupling", "program": "dft", "known_error": "In our tests on 11 semiconductors with no atom heavier than tellurium, r²SCAN's split-off energies were typically 5% under the measured ones (in Carrier and Wei, arXiv:cond-mat/0403409), while its gaps are usually too narrow, and its spin splittings have had only one test against measurement (Sakano et al., arXiv:1205.3005)."}, "notes": ["The bands, and so the gap, were made self-consistent with spin–orbit coupling, with no atom moved.", "The crystal has an inversion, which with time reversal keeps every level twofold, so no band's spins are split."], "structure": {"cell": {"a": 4.097, "c": 23.23}, "sites": [["La", "2a", 0, 0, 0], ["La", "4e", 0, 0, 0.1664], ["Ta", "4e", 0, 0, 0.416], ["N", "2b", 0, 0, 0.5], ["N", "8g", 0, 0.5, 0.0921], ["S", "4e", 0, 0, 0.298]], "relaxed_in": "r²SCAN", "starting_structure": "a calculated one from the Alexandria database"}, "values": {"r²SCAN_gap_without_the_coupling_eV": 0.64, "r²SCAN_gap_with_the_coupling_eV": 0.62, "valence_top_at": "Γ", "conduction_bottom_at": "Γ", "valence_spin_splitting_meV": 0, "valence_spin_splitting_coefficient_α_eV_Å": 0, "conduction_spin_splitting_meV": 0, "conduction_spin_splitting_coefficient_α_eV_Å": 0}, "ground_state": {"method": "r²SCAN", "program": "dft", "energy_above_hull_meV_per_atom": 0, "magnetic_order": "none"}, "notes_on_the_results": {"notes": ["Without the coupling, neither edge is a threefold level that lies clear of the other bands, so no split-off energy is given.", "The remaining notes are on the crystal's structure and ground state.", "At its size, the gap in r²SCAN is typically 20 to 40% too narrow, by our tests, and can be under half the real one."]}, "run_times": {"this_property": ["r²SCAN+SOC single point with band energies (12 atoms, 100 k-points, with a search for the band edges over many further k-points): 18 s on 16 vCPUs (AMD EPYC)."]}}